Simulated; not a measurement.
{"subject": "Diffusion of one Sn adatom at a close-packed step of V(110)", "series": ["Adatoms at a close-packed step of V(110), in which the adatom changes", "Sn adatoms at a close-packed step of metals' bcc (110) faces, in which the substrate's metal changes"], "substrate": "The cell has V₈₀ and one adatom, in 10.25 × 11.07 Å at 90°, and is 24.1 Å high. It was cut from the bcc crystal (a = 2.959 Å in PBEsol), with close-packed rows along x, and its lowest 40 atoms are held. The slab is the vicinal (5 4 1) face, whose straight steps have no kinks and lie only four or five rows apart. In PBEsol the slab's moments of over 0.3 μB are all parallel. The clean slab was relaxed in each semilocal method, also from one random shake, which found nothing lower by over 0.02 eV. No other reconstruction was tried, whatever the real face does.", "method": {"PBEsol": "Plane-wave PAW in the DFT code, with a cutoff of 420 eV (the middle of a smooth one), 3 × 3 k-points centred on Γ, Gaussian smearing of 0.15 eV extrapolated to zero, and a dipole correction. Spin is collinear, with a free moment. Each site and saddle is converged to 0.03 eV/Å on DFT's own forces, and each saddle's DFT curvature along its path is negative or nearly zero, unless a doubt says otherwise. Forces had an SCF tolerance of 1e-6 eV an atom, which is looser than the default. Each energy had the default, and the program's search for lower electronic states. In a magnetic slab that search keeps the order of the slab's moments.", "r²SCAN+rVV10": "Converged in the same way at its own lattice constant (+0.6%), with a cutoff of 450 eV. PBEsol's points didn't give its barriers, so it had a search of its own, from those paths.", "RPBE": "Converged in the same way at its own lattice constant (+2.1%), with a cutoff of 420 eV. Its points began at PBEsol's, and it had no search of its own for other sites or paths.", "search": "The learned potential PET-OMat-S v1.0.0 and then PET-OMAD-S v1.0.0, corrected to this case's 43 PBEsol points, proposed the structures. From 21 unlike places it found 4 sites and traced 3 paths between sites, and 2 exchanges with one surface atom, of which DFT followed the lowest if it came within about 0.6 eV of the hops. Every energy here is DFT's, but which sites a saddle joins, and the stability of each point in other directions, rest on that corrected potential.", "left_out": "The energies have no zero-point or thermal part, and no spin–orbit coupling. The cell is neutral, and the surface has no defects but those named."}, "known_errors": ["Against 5 measured barriers along steps, r²SCAN+rVV10's median error is 35% (0.27 eV), and against 10 measured Ehrlich–Schwoebel barriers it is 0.15 eV (120% of their mean size), with 0.68 eV the worst. PBEsol's are 39% and 136%, and RPBE's 30% and 98%. Always guessing the median measured value would err by 18% and 0.05 eV (44%), so both miss our marks. It was noticed afterwards that one measured descent probably counts from a trap at the step's brink. Counted so, r²SCAN+rVV10's median error falls to 0.10 eV (85%), which still misses. Real steps have kinks, at which descent can be easier. On flat faces, mostly of metals, r²SCAN+rVV10's barriers have a median error of 26% against 87 measurements, which misses our mark of 20%.", "Against 26 measured adsorption energies of metal atoms, nearly all on metals, r²SCAN+rVV10's median error is 26% (0.53 eV; always guessing the measured median gives 15%), and it binds too strongly in 21. That misses our mark of 10%.", "A harder search from other starts, begun on another potential, was made for 7 random cases of this sort (1 slower one had not ended, and may do worse). It changed none of 27 barriers by over 0.03 eV, and 1 more had a value in only one of the searches. Rearranged structures are only met by chance, and it met one over 0.1 eV below the usual search's lowest in none of those cases.", "In 4 random cases at steps, one more layer with a finer k-mesh and more vacuum changed barriers by a mean of 0.02 eV (4% of their mean size) and at most 0.05 eV, and adsorption energies by a mean of 0.01 eV (1% or less of their mean size) and at most 0.01 eV. It changed one case's Ehrlich–Schwoebel barriers by more, from +0.09 to -0.06 eV by a hop, and from -0.07 to -0.16 by exchange. Wider terraces weren't tried. "], "meanings": "An adsorption energy is from the clean slab and the free atom, and is negative where the atom binds. The terrace's hop runs along the step, between the first and second rows behind the edge's own. A barrier for descending counts from the lowest site at the brink, or from the terrace's if the brink has none. An Ehrlich–Schwoebel barrier is the descent's saddle less that of the terrace's hop. In an exchange the adatom takes the place of an atom of the edge, and pushes it out to the step's foot. Exchange on the terrace and along the foot isn't covered, though on some (100) faces it is the terrace's easier move.", "doubts": ["Some of these results are doubtful; see the notes after them."], "energies_eV": {"barrier for hopping on the terrace": {"PBEsol": 0.08, "RPBE": 0.076}, "barrier for hopping along the step's foot": {"PBEsol": 0.26, "r²SCAN+rVV10": 0.276, "RPBE": 0.207}, "barrier for descending by a hop": {"PBEsol": 1.004, "r²SCAN+rVV10": 0.992, "RPBE": 0.911}, "Ehrlich–Schwoebel barrier, by a hop": {"PBEsol": 0.884, "RPBE": 0.854}, "barrier for descending by exchange": {"PBEsol": 0.241, "r²SCAN+rVV10": 0.157, "RPBE": 0.271}, "Ehrlich–Schwoebel barrier, by exchange": {"PBEsol": 0.121, "RPBE": 0.213}, "energy at the step's foot, from the terrace": {"PBEsol": -0.943, "RPBE": -0.696}, "adsorption energy at the step's foot": {"PBEsol": -5.317, "r²SCAN+rVV10": -4.961, "RPBE": -4.33}}, "not_found": ["r²SCAN+rVV10 has no barrier for hopping on the terrace, as its search found no stable site or no path for that."], "agreement_between_methods": ["The barrier for hopping along the step's foot spans 0.069 eV among these 3 methods, or 28% of their mean size.", "The adsorption energy at the step's foot spans 0.987 eV among these 3 methods, or 20% of their mean size.", "Of descent by a hop and descent by exchange, descent by exchange is lower in PBEsol, r²SCAN+rVV10 and RPBE.", "They agree on the sign of each energy that more than one of them gives."], "rates_per_second": {"about": "At 25, 100, 250 and 400 °C, for crossing one copy of that saddle from the site that its barrier counts from, by transition-state theory with no tunnelling or recrossing. Every method takes PBEsol's prefactors, which treat the adatom alone, on a held slab, as a quantum harmonic oscillator. The prefactors haven't been checked against measurements, and an error of 0.1 eV in a barrier changes a rate 49-fold at 25 °C and 5.6-fold at 400 °C.", "hopping on the terrace": {"prefactor": "9.8e11, 9.8e11, 9.8e11, 9.8e11 (from vibrations of 1.0, 1.8 and 3.6 THz at the site, and 1.7 and 3.8 THz across the saddle)", "note": "The barrier is under 3 kT from 25 °C in RPBE, and from 100 °C in PBEsol. The motion is then no longer by separate hops, and the rate is only a scale.", "PBEsol": "4.3e10, 8.1e10, 1.7e11, 2.5e11", "RPBE": "5.1e10, 9.2e10, 1.8e11, 2.6e11", "fastest_over_slowest": "1.2, 1.1, 1.1, 1.1"}, "hopping along the step's foot": {"prefactor": "1.9e12, 1.9e12, 1.9e12, 1.9e12 (from vibrations of 1.9, 3.5 and 3.8 THz at the site, and 3.4 and 3.8 THz across the saddle)", "PBEsol": "7.6e7, 5.8e8, 5.9e9, 2.1e10", "r²SCAN+rVV10": "4.1e7, 3.5e8, 4.1e9, 1.6e10", "RPBE": "6.0e8, 3.0e9, 1.9e10, 5.3e10", "fastest_over_slowest": "15, 8.5, 4.6, 3.3"}, "descending by a hop": {"prefactor": "2.4e12, 2.4e12, 2.4e12, 2.4e12 (from vibrations of 1.7, 2.2 and 3.9 THz at the site, and 1.6 and 3.9 THz across the saddle)", "PBEsol": "2.5e-5, 6.5e-2, 5.0e2, 7.2e4", "r²SCAN+rVV10": "4.0e-5, 9.4e-2, 6.5e2, 8.8e4", "RPBE": "9.4e-4, 1.2e0, 3.9e3, 3.6e5", "fastest_over_slowest": "37, 18, 7.9, 5"}, "descending by exchange": {"prefactor": "9.8e11, 9.8e11, 9.8e11, 9.8e11 (assumed to be that for hopping on the terrace, so these rates may be tenfold off or more)", "note": "The barrier is under 3 kT from 400 °C in r²SCAN+rVV10. The motion is then no longer by separate hops, and the rate is only a scale.", "PBEsol": "8.3e7, 5.4e8, 4.7e9, 1.5e10", "r²SCAN+rVV10": "2.2e9, 7.4e9, 3.0e10, 6.5e10", "RPBE": "2.6e7, 2.1e8, 2.4e9, 9.1e9", "fastest_over_slowest": "85, 35, 13, 7.1"}}, "sites_and_saddles_in_PBEsol": {"terrace site": {"nearest_neighbours_A": "1 V at 2.71, 1 V at 2.72, 1 V at 2.94, 1 V at 3.09", "distance_beyond_the_edge's_row_A": -3.65, "height_over_the_edge's_row_A": 2.36, "most_displaced_atom_of_the_slab": "V, by 0.07 Å", "adatom's_Bader_charge_e": -0.28, "adatom's_Hirshfeld_moment_muB_along_the_top_layer's": 0.0, "change_in_the_work_function_eV": 0.02, "atoms_around_the_adatom_A": "Sn 0.00 0.00 0.00; V 0.97 0.70 -2.43; V -0.77 -1.73 -1.96; V -1.57 0.68 -2.39; V 1.73 -1.69 -1.93; V 0.16 3.04 -2.74"}, "saddle on the terrace": {"energy_over_the_terrace_site_eV": 0.08, "nearest_neighbours_A": "1 V at 2.67, 1 V at 2.71", "distance_beyond_the_edge's_row_A": -3.62, "height_over_the_edge's_row_A": 2.37, "most_displaced_atom_of_the_slab": "V, by 0.21 Å", "adatom's_Bader_charge_e": -0.27, "adatom's_Hirshfeld_moment_muB_along_the_top_layer's": 0.0, "change_in_the_work_function_eV": 0.02, "adatom's_rough_share_of_the_motion_along_the_path": 0.98, "atoms_around_the_adatom_A": "Sn 0.00 0.00 0.00; V -0.42 0.79 -2.52; V 0.48 -1.76 -2.01; V 2.11 0.66 -2.32; V -2.05 -1.60 -1.90; V -2.94 0.72 -2.39; V 3.00 -1.71 -1.94"}, "site at the brink": {"energy_over_the_terrace_site_eV": -0.04, "nearest_neighbours_A": "1 V at 2.69, 1 V at 2.72, 1 V at 2.81, 1 V at 3.00", "distance_beyond_the_edge's_row_A": -1.13, "height_over_the_edge's_row_A": 2.24, "most_displaced_atom_of_the_slab": "V, by 0.28 Å", "adatom's_Bader_charge_e": -0.35, "adatom's_Hirshfeld_moment_muB_along_the_top_layer's": 0.0, "change_in_the_work_function_eV": 0.11, "atoms_around_the_adatom_A": "Sn 0.00 0.00 0.00; V -0.41 -1.78 -1.98; V 1.17 0.82 -2.31; V -1.41 0.82 -2.29; V 1.92 -1.40 -1.84; V -3.01 -1.28 -1.92; V 0.34 -0.76 -4.06"}, "saddle of the descent by a hop": {"energy_over_the_terrace_site_eV": 0.963, "nearest_neighbours_A": "1 V at 2.65, 1 V at 2.69", "distance_beyond_the_edge's_row_A": 1.11, "height_over_the_edge's_row_A": 2.0, "most_displaced_atom_of_the_slab": "V, by 0.12 Å", "adatom's_Bader_charge_e": -0.14, "adatom's_Hirshfeld_moment_muB_along_the_top_layer's": -0.01, "change_in_the_work_function_eV": 0.14, "adatom's_rough_share_of_the_motion_along_the_path": 0.91, "atoms_around_the_adatom_A": "Sn 0.00 0.00 0.00; V 1.24 0.76 -2.21; V -1.34 0.66 -2.24; V 0.30 -0.92 -3.71; V 0.28 3.02 -2.45; V 3.72 0.72 -2.10"}, "saddle of the descent by exchange": {"energy_over_the_terrace_site_eV": 0.201, "nearest_neighbours_A": "1 V at 2.65, 1 V at 2.71, 1 V at 2.72, 1 V at 2.90", "distance_beyond_the_edge's_row_A": -0.77, "height_over_the_edge's_row_A": 1.72, "most_displaced_atom_of_the_slab": "V, by 1.03 Å, with its neighbours 1 V at 2.00 Å", "adatom's_Bader_charge_e": -0.55, "adatom's_Hirshfeld_moment_muB_along_the_top_layer's": 0.0, "change_in_the_work_function_eV": 0.05, "adatom's_rough_share_of_the_motion_along_the_path": 0.28, "atoms_around_the_adatom_A": "Sn 0.00 0.00 0.00; V -0.30 -2.11 -1.57; V -1.26 1.43 -1.91; V 1.51 1.31 -1.85; V 2.31 -0.99 -1.45; V -2.70 -0.84 -1.50; V 0.61 -0.33 -3.50; V -1.96 -0.27 -3.60"}, "site at the step's foot": {"energy_over_the_terrace_site_eV": -0.943, "nearest_neighbours_A": "1 V at 2.70, 1 V at 2.75, 1 V at 2.77, 1 V at 2.94, 1 V at 2.96, 1 V at 3.10", "distance_beyond_the_edge's_row_A": 2.52, "height_over_the_edge's_row_A": 0.36, "most_displaced_atom_of_the_slab": "V, by 0.18 Å", "adatom's_Bader_charge_e": -0.53, "adatom's_Hirshfeld_moment_muB_along_the_top_layer's": 0.0, "change_in_the_work_function_eV": 0.07, "atoms_around_the_adatom_A": "Sn 0.00 0.00 0.00; V -0.67 -1.69 -2.00; V -0.72 2.55 -0.74; V 1.03 0.82 -2.44; V -1.58 0.80 -2.35; V 1.76 2.24 -0.78; V 1.89 -1.56 -1.90; V -3.24 2.25 -0.84; V -3.20 -1.56 -1.94"}, "saddle along the step's foot": {"energy_over_the_terrace_site_eV": -0.683, "nearest_neighbours_A": "1 V at 2.72, 2 V at 2.74, 1 V at 3.06, 1 V at 3.07", "distance_beyond_the_edge's_row_A": 2.56, "height_over_the_edge's_row_A": 0.4, "most_displaced_atom_of_the_slab": "V, by 0.18 Å", "adatom's_Bader_charge_e": -0.46, "adatom's_Hirshfeld_moment_muB_along_the_top_layer's": 0.0, "change_in_the_work_function_eV": 0.08, "adatom's_rough_share_of_the_motion_along_the_path": 0.86, "atoms_around_the_adatom_A": "Sn 0.00 0.00 0.00; V -0.22 0.88 -2.56; V 0.75 -1.65 -2.05; V 0.54 2.57 -0.78; V -1.80 2.33 -0.82; V -1.79 -1.54 -1.96; V 2.32 0.84 -2.37; V -2.73 0.82 -2.46; V 3.10 2.49 -0.83; V 3.27 -1.58 -1.99"}}, "clean_surface": {"work_function_eV": {"PBEsol": 4.48, "r²SCAN+rVV10": 4.45, "RPBE": 4.24}, "largest_Hirshfeld_moment_of_an_atom_muB": {"PBEsol": 0.64, "r²SCAN+rVV10": 2.31, "RPBE": 1.67}}, "free_atom": {"moment_muB": {"PBEsol": 2.0, "r²SCAN+rVV10": 2.0, "RPBE": 2.0}, "has_fractional_occupations_in": ["PBEsol"]}, "notes_on_the_results": {"doubts": ["The search in r²SCAN+rVV10 ended with a site or path that DFT hadn't converged and that might change a barrier.", "For the saddle of the descent by exchange, the program warned in r²SCAN+rVV10 that a lower magnetic order may exist.", "For the clean slab, the program warned in RPBE of saddle point."]}, "run_times": ["r²SCAN+rVV10 relaxation of a bulk metal in the DFT code (1 atoms): 10 s on 8 vCPUs (AMD EPYC).", "r²SCAN+rVV10 relaxation of a clean slab (80 atoms): 12,886 s on 16 vCPUs (AMD EPYC).", "PBEsol relaxation of a bulk metal in the DFT code (1 atoms): 11 s on 8 vCPUs (AMD EPYC).", "PBEsol relaxation of a clean slab, 2 runs (80 atoms): 578 to 2,533 s each on 16 vCPUs (Intel Xeon).", "search for sites and paths on the learned potential PET-OMat-S v1.0.0 (81 atoms): 207 s on 8 vCPUs (Intel Xeon).", "PBEsol single points that steer the search in the DFT code, 11 runs (81 atoms): 15 to 29 s each on one H100.", "search for sites and paths on the learned potential PET-OMAD-S v1.0.0, corrected to the DFT points so far, 9 runs (81 atoms): 135 to 1,385 s each on 8 vCPUs (AMD EPYC, Intel Xeon).", "PBEsol points that settle a minimum, and its search for lower states, in the DFT code, 3 runs (81 atoms): 40 to 60 s each on one H100.", "PBEsol points that settle a saddle, and its search for lower states, in the DFT code, 4 runs (81 atoms): 54 to 95 s each on one H100.", "PBEsol single point of a clean slab, with the search for lower states, in the DFT code (80 atoms): 1,131 s on 16 vCPUs (Intel Xeon 6975P-C).", "PBEsol states of a free atom in the DFT code (1 atoms): 70 s on 8 vCPUs (AMD EPYC).", "PBEsol single points for the adatom's vibrations in the DFT code, 6 runs (81 atoms): 33 to 39 s each on one H100.", "r²SCAN+rVV10 single point of a clean slab, with the search for lower states, in the DFT code (80 atoms): 1,281 s on 16 vCPUs (AMD EPYC 9755).", "r²SCAN+rVV10 states of a free atom in the DFT code (1 atoms): 148 s on 8 vCPUs (AMD EPYC).", "r²SCAN+rVV10 points that settle a minimum, and its search for lower states, in the DFT code, 6 runs (81 atoms): 59 to 150 s each on one H100.", "r²SCAN+rVV10 points that settle a saddle, and its search for lower states, in the DFT code, 11 runs (81 atoms): 43 to 261 s each on one H100.", "r²SCAN+rVV10 single points that steer the search in the DFT code, 12 runs (81 atoms): 18 to 66 s each on one H100.", "search for sites and paths on the learned potential PET-OMAD-S v1.0.0, corrected to the DFT points so far (81 atoms): 511 s on 16 vCPUs (AMD EPYC).", "RPBE relaxation of a bulk metal in the DFT code (1 atoms): 10 s on 8 vCPUs (AMD EPYC).", "RPBE relaxation of a clean slab, 2 runs (80 atoms): 607 to 1,824 s each on 16 vCPUs (AMD EPYC 9755, Intel Xeon 6975P-C).", "RPBE single point of a clean slab, with the search for lower states, in the DFT code (80 atoms): 1,165 s on 16 vCPUs (Intel Xeon 6975P-C).", "RPBE states of a free atom in the DFT code (1 atoms): 39 s on 8 vCPUs (AMD EPYC).", "RPBE points that settle a minimum, and its search for lower states, in the DFT code, 3 runs (81 atoms): 56 to 106 s each on one H100.", "RPBE points that settle a saddle, and its search for lower states, in the DFT code, 4 runs (81 atoms): 65 to 164 s each on one H100."]}